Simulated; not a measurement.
{"formula": "Mo2CoNi", "space_group": "Pmmm", "property": "magnetic ground state among collinear orders", "method": {"name": "r²SCAN", "program": "dft", "known_error": "On metals of V to Ni other than oxides and halides in our tests, it told rightly whether a magnet has a net moment or is an antiferromagnet in 82 of 96, made strong magnets' net moments 14% too large on average, and gave moments to 13 of 22 that have no magnetic order. Its competing phases and elements may have used any of our builds. Put on one zero, their energies agreed within 0.13 meV per atom in nine of ten, but about one magnetic run in fifty ended in another state."}, "notes": ["The moments are spins alone, and a site's is that within a sphere whose radius is about 0.4 of its atom's shortest bond.", "r²SCAN puts the magnetic metals Cr, Fe and Co too low in energy beside many of their compounds, so one that has been made can seem unstable, most of all where that element is among its competing phases.", "Plain r²SCAN's moments in the antiferromagnetic metals that we tested were about right where the measured ones are large, but 1 to 2 μB too high where those are about 2 μB or less. Plain r²SCAN also gives moments, small or large, to many metals that have no magnetic order."], "caution": "Some of these results are doubtful; see the notes after them.", "structure": {"cell": {"a": 2.646, "b": 3.691, "c": 5.316}, "sites": [["Mo", "2q", 0, 0, 0.2469], ["Co", "1f", 0.5, 0.5, 0], ["Ni", "1h", 0.5, 0.5, 0.5]], "relaxed_in": "r²SCAN", "starting_structure": "a calculated one from the Alexandria database"}, "values": {"magnetic_order": "antiferromagnetic", "kind_of_order_is_decided_in_this_method": true, "net_moment_μB_per_formula_unit": 0.0, "site_moments_μB": {"Co": [1.38, -1.38], "Ni": [0.11, -0.11]}, "list_of_orders": [{"order": "the ground state's order (spins opposed in all of the Co–Co pairs at 2.65 Å, all at 3.71 Å and none at 5.28 Å)", "energy_meV_per_magnetic_atom": -91}, {"order": "spins opposed in all of the Co–Co pairs at 2.65 Å, none at 3.71 Å and none at 5.28 Å", "energy_meV_per_magnetic_atom": -85}, {"order": "spins opposed in all of the Co–Co pairs at 2.65 Å, none at 3.71 Å and all at 5.28 Å", "energy_meV_per_magnetic_atom": -78}, {"order": "spins opposed in all of the Co–Co pairs at 2.65 Å, all at 3.71 Å and all at 5.28 Å", "energy_meV_per_magnetic_atom": -71}, {"order": "parallel spins", "energy_meV_per_magnetic_atom": 0}]}, "ground_state": {"method": "r²SCAN", "program": "dft", "energy_above_hull_meV_per_atom": 99}, "notes_on_the_results": {"notes": ["By their coarse meshes of k-points, the list's energies can be several meV off.", "Spins are opposed in all of the Co–Co pairs at 2.65 Å and in all at 3.69 Å. The spins form alternating (110) layers, 2.2 Å apart.", "This is the lowest state found from 11 collinear starts. The list's distances and energies, per Co, are from rougher runs with fewer k-points, on the structure relaxed from parallel spins. With the two compared states relaxed and with the full k-points, this state lies 98 meV per Co below parallel spins. The list leaves out further states, from −59 up."]}}